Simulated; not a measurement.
{"formula": "Y6NiTe2", "space_group": "P-62m", "property": "a calculation that gave no result", "of": {"calculation": "magnetocrystalline anisotropy", "settings": {"functional": "r2SCAN", "self-consistent": false}}, "method": {"name": "magnetocrystalline anisotropy, for the crystal as relaxed in r²SCAN+rVV10", "program": "dft"}, "caution": "The crystal's structure or ground state is in some doubt; see the notes after the results.", "structure": {"cell": {"a": 8.362, "c": 3.929}, "sites": [["Y", "3f", 0.4036, 0, 0], ["Y", "3g", 0.763, 0, 0.5], ["Ni", "1a", 0, 0, 0], ["Te", "2d", "1/3", "2/3", 0.5]], "relaxed_in": "r²SCAN+rVV10", "starting_structure": "a calculated one from the Alexandria database"}, "ground_state": {"method": "r²SCAN+rVV10", "program": "dft", "energy_above_hull_meV_per_atom": 16, "magnetic_order": "antiferromagnetic", "kind_of_order_is_decided_in_this_method": false}, "notes_on_the_results": {"notes": ["The anisotropy is not settled, since the spins' response to spin–orbit coupling could not be solved.", "The remaining notes are on the crystal's structure and ground state.", "The magnetic order is undecided, since the lowest states are too close to rank with confidence. DFT often gives a metal weak moments that the real one lacks, so this one's may not be real.", "In its magnetic order, a distortion strains the crystal by up to 0.3% and shifts atoms by up to 0.02 Å, which is averaged out in the structure that is given."]}, "run_times": {"this_calculation": ["r²SCAN single point with force-theorem magnetic anisotropy, stopped by an error (18 atoms, 120 k-points, spin-polarised): 5.1 min on 16 vCPUs (AMD EPYC)."]}}